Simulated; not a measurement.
{"formula": "LiSrAuS2", "space_group": "P2/c", "property": "Bader charges", "method": {"name": "r²SCAN, with Bader's analysis of the density", "program": "our DFT code", "known_error": "In our tests on over 100 crystals, our DFT code's and VASP's mean charges of an element differed by 0.01 e in the median, and by about 0.3 e at most, in perchlorates, where our DFT code's match a calculation with all the electrons."}, "notes": ["A Bader charge is not an oxidation state: in a salt it's usually smaller, and in an alloy it also counts how the atoms share the space.", "Our own script averages the atoms' charges, and gives any maximum of the density on a bond between two like atoms of a non-metal or metalloid to those atoms.", "The values leave out spin–orbit coupling.", "The remaining notes are on the crystal's structure and ground state.", "The gap in r²SCAN is typically 20 to 30% too narrow, by our tests.", "With spin–orbit coupling a gap in r²SCAN is usually too narrow, so it needn't be nearer the real one than the gap without."], "structure": {"cell": {"a": 6.872, "b": 4.669, "c": 7.35, "beta": 105.21}, "sites": [["Li", "2e", 0, 0.4818, 0.25], ["Sr", "2f", 0.5, 0.8052, 0.25], ["Au", "2a", 0, 0, 0], ["S", "4g", 0.2665, 0.3105, 0.0301]], "relaxed_in": "r²SCAN", "starting_structure": "a calculated one from the Alexandria database"}, "values": {"mean_charges_e": {"Li": 0.9, "Sr": 1.55, "Au": -0.14, "S": -1.15}, "mean_basin_volumes_Å3": {"Li": 3.9, "Sr": 19.0, "Au": 28.5, "S": 31.2}}, "ground_state": {"method": "r²SCAN", "program": "our DFT code", "energy_above_hull_meV_per_atom": 37, "magnetic_order": "none"}, "run_times": {"this_property": ["Our DFT code, r²SCAN single point with Bader charges (10 atoms, 168 k-points): 25 s on 4 vCPUs (Intel Xeon)."]}}